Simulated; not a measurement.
{"formula": "NaInI2", "space_group": "R3m", "property": "band gap", "method": {"name": "HSE06, without phonons or spin–orbit coupling, but for the values that name the coupling", "program": "dft", "known_error": "In our tests on 31 oxides and halides of Zn, Cd, Ga, In, Ge, Sn or Sb, HSE06's gap was nearly always narrower than the measured one, by 0.55 eV on average."}, "notes": ["The change that spin–orbit coupling makes to the gap is from HSE06 made self-consistent with it.", "Coordinates of k are in the reciprocal axes of the conventional cell."], "caution": "The crystal's structure or ground state is in some doubt; see the notes after the results.", "structure": {"cell": {"a": 4.537, "c": 24.735}, "sites": [["Na", "3a", 0, 0, 0], ["In", "3a", 0, 0, 0.1676], ["I", "3a", 0, 0, 0.4079], ["I", "3a", 0, 0, 0.5929]], "relaxed_in": "r²SCAN+rVV10", "starting_structure": "a calculated one from the Alexandria database"}, "values": {"band_gap_eV": 2.65, "gap_type": "indirect", "valence_top_at": "zone-boundary point k = (0, 0, 1.5)", "conduction_bottom_at": "zone-boundary point k = (0.5, 0, 0.5)", "least_direct_gap_eV": 3.15, "least_direct_gap_at": "zone-boundary point k = (0, 0, 1.5)", "band_gap_with_spin_orbit_eV": 2.53, "least_direct_gap_with_spin_orbit_eV": 3.02}, "ground_state": {"method": "r²SCAN+rVV10", "program": "dft", "energy_above_hull_meV_per_atom": 57, "band_gap_eV": 2.24, "band_gap_with_spin_orbit_eV": 2.1, "magnetic_order": "none"}, "notes_on_the_results": {"notes": ["The remaining notes are on the crystal's structure and ground state.", "Another structure of this formula, one from Alexandria in space group R-3m, lies 12 meV per atom below the crystal."]}, "run_times": {"this_property": ["HSE06 single point with band energies, 2 runs (4 atoms): 12 s (32 k-points, bands at 1 k-point) and 27 s (64 k-points, bands at 5 k-points) on 16 vCPUs (Intel Xeon).", "HSE06+SOC single point with band energies (4 atoms, 32 k-points, bands at 1 k-point): 51 s on 16 vCPUs (Intel Xeon).", "Together these used 24 vCPU-minutes."]}}